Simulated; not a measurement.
{"formula": "ZnWN2", "space_group": "P6_3/mmc", "property": "a calculation that gave no result", "of": {"calculation": "the study of a defect in DD-RSH-CAM", "settings": {"put": "Re", "on": "W"}}, "method": {"name": "the study of a defect in DD-RSH-CAM, for the crystal as relaxed in r²SCAN", "program": "VASP 6.6.1"}, "caution": "The crystal's structure or ground state is in some doubt; see the notes after the results.", "structure": {"cell": {"a": 2.904, "c": 10.768}, "sites": [["Zn", "2a", 0, 0, 0], ["W", "2c", "1/3", "2/3", 0.25], ["N", "4f", "1/3", "2/3", 0.6294]], "relaxed_in": "r²SCAN", "starting_structure": "a calculated one from the Open Quantum Materials Database"}, "ground_state": {"method": "r²SCAN", "program": "our DFT code", "energy_above_hull_meV_per_atom": 35, "magnetic_order": "none"}, "notes_on_the_results": {"notes": ["Not enough of the hybrid's runs finished soundly to give an energy.", "The remaining notes are on the crystal's structure and ground state.", "Another structure of this formula, one built by analogy with a form of ZnMoN₂, in space group P6_3mc, lies 24 meV per atom below the crystal.", "In r²SCAN, a gap as narrow as this crystal's is often half the real one, or less."]}, "run_times": {"this_calculation": ["Our DFT code, r²SCAN DFPT permittivity and Born charges with their ground state (8 atoms, 243 k-points, further k-points of its own for the field's response): 18 s on 4 vCPUs (AMD EPYC).", "Our DFT code, RPA@r²SCAN dielectric matrix at one q-point with its ground state (8 atoms, 9 k-points, 706 empty bands, 150 eV screening cutoff): 4 s on 4 vCPUs (AMD EPYC).", "Our DFT code, DD-RSH-CAM single point, 2 runs (8 atoms, 243 k-points): 18 to 23 s each on 16 vCPUs (AMD EPYC).", "Our DFT code, DD-RSH-CAM's screened stand-in single point with band energies (8 atoms, 243 k-points, bands at 2 k-points): 26 s on 16 vCPUs (AMD EPYC).", "Our DFT code, r²SCAN single point (8 atoms, 192 k-points): 8 s on 4 vCPUs (Intel Xeon Platinum 8375C).", "Our DFT code, HSE06 single point with band energies (8 atoms, 243 k-points, bands at 2 k-points): 37 s on 16 vCPUs (AMD EPYC).", "Our DFT code, HSE06 single point (8 atoms, 243 k-points): 33 s on 16 vCPUs (Intel Xeon).", "Our DFT code, r²SCAN single point with band energies (8 atoms, 300 k-points, bands at 4 k-points): 6 s on 4 vCPUs (AMD EPYC).", "Our DFT code, r²SCAN DFPT Γ-point phonons, permittivity and Born charges with their ground state (8 atoms, 243 k-points, further k-points of its own for the field's response): 15 s on 16 vCPUs (AMD EPYC).", "pydefect, finite-size charge corrections, 10 runs: 2 to 3 s each on 4 vCPUs, summing to 21 s."]}}